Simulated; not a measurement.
{"formula": "BaEu2PtO5", "space_group": "P-4b2", "property": "dielectric response", "method": {"name": "PBEsol+U (U = 8.8 eV on Eu) perturbation theory, at 0 K, in its magnetic order and averaged over that order's domains", "program": "dft", "known_error": "In our tests of PBEsol on magnetic insulators, nearly all with a U, the electronic permittivity was typically 17% above the measured one (17 crystals, whose mean errors ran from 5 to 40%), and the static one typically 15% off, mostly too high, and at worst by about 43% (19, many measured at room temperature), but no tested crystal had a moment on a 4d or 5d metal."}, "notes": ["HSE06, or a U, can also open a gap in a crystal that is really a metal, and an insulator's response then doesn't apply to it.", "The indices and the reflectance, at normal incidence, hold well below the gap and above the vibrations, and the polarisability is by Clausius and Mossotti's relation. A single permittivity is a mean over directions, and the single index and the reflectance follow from the mean electronic permittivity. The principal indices are listed lowest first, and the birefringence is their spread.", "Tensors have x along a and y in the plane of a and b.", "The listed frequencies are harmonic, at Γ and transverse, with each degenerate set given once. Stability away from Γ wasn't calculated.", "The static permittivity is for a cell that keeps its shape, so it leaves out any part from a piezoelectric strain.", "The remaining notes are on the crystal's structure and ground state.", "r²SCAN can make the volume of a compound of divalent Eu 5% too small. It also binds trivalent Eu too weakly, by about 0.6 eV for each Eu atom beyond its usual error, in our test against measurement.", "r²SCAN can choose the wrong magnetic order in a metal."], "caution": "Some of these results are doubtful; see the notes after them.", "values": {"static_permittivity": 29.9, "electronic_permittivity": 5.89, "ionic_permittivity": 24.0, "refractive_index": 2.43, "principal_refractive_indices": [2.393, 2.393, 2.492], "birefringence": 0.098, "reflectance_below_the_gap": 0.173, "electronic_polarisability_Å3_per_formula_unit": 19.0, "static_permittivity_tensor": [[29.8, 0, 0], [0, 29.8, 0], [0, 0, 30.1]], "electronic_permittivity_tensor": [[5.73, 0, 0], [0, 5.73, 0], [0, 0, 6.21]], "born_charges_e": [{"site": "Ba", "mean": 2.96, "tensor": [[3.09, -0.1, 0], [0.1, 3.09, 0], [0, 0, 2.69]]}, {"site": "Eu", "mean": 4.4, "tensor": [[4.39, 0.54, 0], [0.54, 4.39, 0], [0, 0, 4.42]]}, {"site": "Pt", "mean": 0.66, "tensor": [[-0.13, -1.27, 0], [-1.27, -0.13, 0], [0, 0, 2.24]]}, {"site": "O1", "mean": -2.75, "tensor": [[-3.06, 0.37, 0], [-0.37, -3.06, 0], [0, 0, -2.12]]}, {"site": "O2", "mean": -2.42, "tensor": [[-2.17, -0.44, 0.48], [-0.44, -2.17, 0.48], [0.72, 0.72, -2.91]]}], "infrared_active_frequencies_cm-1": [76, 82, 91, 103, 127, 166, 168, 212, 259, 296, 321, 341, 409, 592, 655], "permittivity_that_each_adds": [5.29, 1.96, 0.43, 4.85, 2.74, 0.62, 0.14, 4.5, 0.87, 0.47, 0.6, 0.58, 0.03, 0.59, 0.32], "other_optical_frequencies_cm-1": [68, 77, 97, 110, 129, 136, 151, 152, 154, 210, 227, 230, 245, 272, 343, 343, 349, 363, 589, 663, 714, 723], "highest_polar_longitudinal_frequency_cm-1": 692}, "structure": {"cell": {"a": 6.7, "c": 5.905}, "sites": [["Ba", "2a", 0, 0, 0], ["Eu", "4h", 0.1767, 0.6767, 0.5], ["Pt", "2c", 0, 0.5, 0], ["O", "2b", 0, 0, 0.5], ["O", "8i", 0.1392, 0.3571, 0.2495]], "relaxed_in": "r²SCAN", "starting_structure": "a measured one from the Crystallography Open Database"}, "ground_state": {"method": "r²SCAN", "program": "dft", "energy_above_hull_meV_per_atom": 0, "magnetic_order": "ferromagnetic"}, "notes_on_the_results": {"notes": ["In r²SCAN the gap is under 0.3 eV, so the crystal was relaxed again in PBEsol+U, with a U of 8.8 eV on Eu. These results are for that crystal, and the structure that is given is the one from which it began. The new cell is 2.9% smaller, with the space group P4/mbm, and its gap on the k-mesh is 1.48 eV. Any axes, sites and symmetries in these results are that group's.", "Of the 24.0 that the ions add to the mean permittivity, 5.29 comes from the vibration at 76 cm⁻¹ (kinetic energy 73% Ba and 18% Pt), 4.85 from that at 103 cm⁻¹ (48% Pt, 35% Ba and 13% Eu) and 4.50 from that at 212 cm⁻¹ (80% O, 10% Pt and 10% Eu). The polar vibrations' mean frequency, weighted by what each adds and taken over inverse squares, is 109 cm⁻¹.", "The lowest optical vibration's kinetic energy is 100% Eu, and the highest one's 99% O.", "The crystal has no gap in r²SCAN, and a separate run found one of 1.62 eV in HSE06. That gap is without spin–orbit coupling, which could narrow or close it.", "With so narrow a gap the electronic permittivity can be far off.", "The remaining notes are on the crystal's structure and ground state.", "The crystal's structure is within 0.1 Å of space group P4/mbm.", "Its Eu has a moment of about 6 μB, which marks it as trivalent, or nearly so. The real trivalent ion has no moment in its ground state, since its orbital moment, which is left out here, cancels its spin. r²SCAN also puts its one empty majority-spin 4f level at or just above the Fermi level, which closes any real gap or makes it far too narrow.", "r²SCAN puts europium's filled 4f states too high, which often closes a gap, and then makes its magnetic order unreliable. In that functional the crystal's electrons nearly fill whole bands, so the real one may well be a semiconductor."]}, "run_times": {"this_property": ["PBEsol+U single point, 4 runs (18 atoms, spin-polarised): from 16 s (24 k-points, light settings) to 44 s (36 k-points) on 4 vCPUs (AMD EPYC), summing to 98 s.", "PBEsol+U search for the lowest filling of the orbitals, 2 runs (18 atoms, 3×3×3 k-mesh, spin-polarised, light settings): 37 s to 3.0 min each on 4 vCPUs (AMD EPYC).", "PBEsol+U relaxation (18 atoms, 36 k-points, spin-polarised, 7 steps): 59 s on 4 vCPUs (AMD EPYC).", "PBEsol+U relaxation (18 atoms, 144 k-points, spin-polarised, 2 steps): 38 s on 16 vCPUs (AMD EPYC).", "PBEsol+U single point with band energies (18 atoms, 144 k-points, bands at 47 k-points, spin-polarised): 27 s on 16 vCPUs (AMD EPYC).", "PBEsol+U single point with band energies (18 atoms, 144 k-points, bands at 21 k-points, spin-polarised): 60 s on 4 vCPUs (AMD EPYC).", "PBEsol+U DFPT Γ-point phonons, permittivity and Born charges with their ground state (18 atoms, 54 k-points, 96-point k-mesh for the field's response in a reduced basis, spin-polarised): 30 min on 16 vCPUs (AMD EPYC).", "Together these used 8.7 vCPU-hours."]}}